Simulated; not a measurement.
{"material": "amorphous Sc₂O₃", "defect": "interstitial H", "method": "These results are calculated by density functional theory, in the hybrid HSE06 unless a key names another functional. The film is modelled by 6 periodic cells, with no surface, which were chosen from 11 for a low energy and a wide gap. First the learned potential PET-MAD-S 1.6 quenched them from the melt at about 300 K/ps, with springs to keep hot anions from pairing. r²SCAN then aged each by keeping whichever of over 100 local disturbances lowered it, and r²SCAN+rVV10 relaxed it to zero stress. Plain r²SCAN then relaxed its atoms once more. Each site is a random hollow of a cell. The film only relaxes about the defect, and isn't melted or annealed with it, so an impurity that was there during growth may be bonded otherwise. The search can move the defect by a bond or more, and to another place at each charge. Our plane-wave PAW DFT code relaxed each charge at fixed volume and spin, first in r²SCAN (500 eV) from distorted starts and from the neighbouring charges' structures, and then in HSE06 (450 eV) from the best of those, at Γ. Spin–orbit coupling and zero-point motion are left out. Charged cells have Kumagai and Oba's correction, and vertical levels that of Gake et al., both in our own code, with the film's dielectric constants from perturbation theory in r²SCAN, at Γ in one to three of its cells.", "known_error": "In our tests, mostly on vacancies, H and main-group guests in oxides and nitrides, a site's thermodynamic level in HSE06 moved by 0.05 eV in VASP at the same structures (root mean square), by 0.2 in a cell four times as large, and by 0.2 with 60% more starts, which moved a mean of six sites by 0.1. Most hardly moved, and a few by 1 eV or more. Those starts moved HSE06's vertical levels by 0.4 eV, and formation energies in both HSE06 and r²SCAN by 0.2, apart from two sites in Si₃N₄. Where we compared them, HSE06's gaps of such cells lay from about 1.5 eV under measured ones (SiO₂ and AlN) to about 1 over (Nb₂O₅), so whether a level near an edge is in a real film's gap isn't settled.", "check_against_measurements": "In HSE06, eleven vertical levels in amorphous oxides were 0.9 eV from measured absorption, photoemission and detrapping energies (root mean square), which misses our bar of 0.6, though an absorption also has the attraction that these leave out. The error in a change was 1.2 eV, against 2.1 for predicting none. HSE06's thermodynamic levels in two silicate glasses failed against redox potentials in melts: under 80% of pairs were in order, and changes were worse than predicting none. A melt compensates each charge and these cells don't, and the errors follow the defect's charge, by about 1 eV for each unit.", "definitions": "A level is the Fermi level at which two relaxed charges are equal in energy, whatever barrier lies between them. A vertical level keeps the atoms of its first charge, and has no attraction between electron and hole. Each method's edges are its own highest filled and lowest empty levels of the same cell with nothing added. They can be tail states, and they and the film's own traps can lie on the miscoordinated atoms that a fast quench leaves. U is the level at which a charge gains an electron less that at which it loses one. It is given only at sites where every carrier is on or beside the defect, so its mean needn't be the difference of the mean levels. A carrier counts as spread if under about half of it lies in a sphere of 15 atoms' volume. So small a cell can't hold a shallow, hydrogen-like state. A state with no unpaired electron is spin-restricted. Each method has its own state of each charge, which is the lowest that it found, except that one with a spread carrier has to be 0.7 eV lower to count, and one with a carrier trapped elsewhere 0.5 eV. Charges that weren't tried can be lower, as the film itself can trap further carriers. A bond is any contact within 0.45 Å of the covalent radii's sum that no third atom bridges at over 80°. Formation energies have the Fermi level at the method's own valence edge, and exchange atoms with H₂ molecules. They leave out what the glass itself gained, where undoing the defect shows a gain. An atom's spin or share is that in its Voronoi cell.", "charges_tried": ["+1", "0", "−1"], "site": "1 of 6", "place_angstrom": [7.56, 9.97, 3.56], "the_host_cells_atoms_by_number_of_bonds_in_r2scan": {"O": {"3": 4, "4": 51, "5": 8}, "Sc": {"5": 5, "6": 28, "7": 9}}, "structure_before_relaxing_made_from_the_r2scan_host": {"lattice_angstrom": [[10.587, -0.174, -0.213], [-0.176, 10.63, -0.289], [-0.214, -0.291, 10.99]], "positions_angstrom": {"O1": [7.48, 3.01, 3.2], "O2": [3.32, 0.96, 7.5], "O3": [-0.55, 3.0, 2.89], "O4": [5.88, 6.0, 7.72], "O5": [9.11, 4.94, 4.16], "O6": [10.63, 7.21, -0.68], "O7": [1.96, 3.74, 3.18], "O8": [6.01, 0.62, 4.4], "O9": [0.87, 6.06, 4.44], "O10": [5.99, 0.37, 7.21], "O11": [0.23, 1.88, 7.98], "O12": [7.01, 1.21, 1.12], "O13": [8.42, 7.66, 8.18], "O14": [2.43, 4.16, 0.59], "O15": [3.97, 6.04, 3.98], "O16": [9.09, 2.67, 5.72], "O17": [1.48, 0.94, 2.59], "O18": [4.4, 0.67, 1.98], "O19": [3.49, 9.2, 10.51], "O20": [4.55, 3.31, 3.71], "O21": [0.5, -0.66, 5.64], "O22": [2.6, 6.56, 9.96], "O23": [5.33, 4.01, 9.64], "O24": [2.89, 8.97, 2.22], "O25": [9.31, 7.38, 5.75], "O26": [5.19, 6.77, 10.14], "O27": [-0.22, 4.79, 1.1], "O28": [3.44, 3.02, 5.84], "O29": [7.9, 5.2, 9.62], "O30": [2.44, 8.06, 5.37], "O31": [6.29, 8.31, 6.71], "O32": [7.9, 6.44, 2.11], "O33": [9.21, 9.9, 1.28], "O34": [9.3, -0.58, 9.27], "O35": [10.46, 4.31, 9.16], "O36": [2.51, 6.45, 1.64], "O37": [7.63, 8.29, 3.86], "O38": [5.74, 8.94, 1.67], "O39": [5.2, 6.13, 1.6], "O40": [1.0, 9.9, 7.99], "O41": [2.87, 3.74, 8.76], "O42": [10.04, 1.95, 0.08], "O43": [3.47, 8.77, 7.67], "O44": [2.17, 1.66, -0.06], "O45": [3.41, 0.31, 4.92], "O46": [8.41, 10.31, 6.4], "O47": [7.67, 4.02, 0.64], "O48": [0.85, 4.42, 6.59], "O49": [7.68, 2.36, 9.05], "O50": [4.76, 1.13, 10.14], "O51": [6.19, 9.74, 9.3], "O52": [3.43, 5.86, 6.79], "O53": [4.94, 3.3, 1.1], "O54": [5.1, 8.5, 4.46], "O55": [0.17, 8.19, 3.0], "O56": [0.59, 7.31, 7.88], "O57": [0.76, 9.56, 10.6], "O58": [7.57, 7.7, 10.86], "O59": [9.23, 0.4, 3.84], "O60": [1.06, 2.11, 5.28], "O61": [6.05, 3.31, 6.33], "O62": [6.46, 5.66, 4.92], "O63": [8.41, 4.9, 7.05], "Sc64": [0.43, 0.69, 9.72], "Sc65": [6.79, 9.69, 5.19], "Sc66": [2.12, 2.69, 7.25], "Sc67": [1.84, 8.38, 9.21], "Sc68": [9.62, 8.96, -0.51], "Sc69": [0.35, 4.0, 4.53], "Sc70": [4.34, 7.64, 6.19], "Sc71": [6.87, 6.0, 0.25], "Sc72": [2.42, 10.6, 0.84], "Sc73": [9.07, 3.46, 10.37], "Sc74": [7.63, 3.8, 5.05], "Sc75": [2.07, 7.37, 3.38], "Sc76": [7.68, 0.33, 8.44], "Sc77": [1.48, 6.38, 6.34], "Sc78": [4.59, -0.18, 8.61], "Sc79": [3.7, 4.7, 2.22], "Sc80": [9.48, 6.92, 3.88], "Sc81": [7.75, 8.57, 1.82], "Sc82": [3.38, 2.72, 10.42], "Sc83": [9.91, 3.48, 7.35], "Sc84": [4.92, 1.54, 5.99], "Sc85": [3.99, 7.6, 0.64], "Sc86": [2.63, 2.05, 4.07], "Sc87": [4.37, 9.93, 3.23], "Sc88": [5.88, 6.88, 3.39], "Sc89": [9.96, 0.89, 5.66], "Sc90": [6.76, 4.19, 8.17], "Sc91": [5.75, 2.14, 2.66], "Sc92": [8.86, 1.32, 2.06], "Sc93": [9.84, 8.84, 7.05], "Sc94": [1.0, 2.92, 1.47], "Sc95": [9.56, 6.1, 8.72], "Sc96": [1.3, 5.83, 0.1], "Sc97": [4.56, 4.62, 5.35], "Sc98": [8.75, 4.43, 2.25], "Sc99": [5.46, 10.43, 0.2], "Sc100": [2.15, 9.95, 6.21], "Sc101": [6.19, 2.47, 10.73], "Sc102": [4.03, 5.48, 8.83], "Sc103": [7.51, 6.69, 6.39], "Sc104": [6.52, 7.75, 8.96], "Sc105": [0.09, 10.14, 3.21], "H106": [7.56, 9.97, 3.56]}}, "gap_in_hse06_ev": 5.59, "gap_in_r2scan_ev": 4.3, "levels": [{"charges": "+1/0", "above_valence_edge_in_hse06_ev": 4.92, "below_conduction_edge_in_hse06_ev": 0.67, "above_valence_edge_in_r2scan_ev": 4.47, "notes_on_hse06": ["Here a carrier lies mainly on the film's atoms beyond the defect's first neighbours at charge 0, in a trap that the film has anyway or that the defect made."]}, {"charges": "0/−1", "above_valence_edge_in_hse06_ev": 2.9, "below_conduction_edge_in_hse06_ev": 2.69, "above_valence_edge_in_r2scan_ev": 1.57, "notes_on_hse06": ["Here a carrier lies mainly on the film's atoms beyond the defect's first neighbours at charge 0, in a trap that the film has anyway or that the defect made."]}, {"charges": "+1/−1", "above_valence_edge_in_hse06_ev": 3.91, "below_conduction_edge_in_hse06_ev": 1.68, "above_valence_edge_in_r2scan_ev": 3.02}], "vertical_levels": [{"from_charge": "−1", "to_charge": "0", "above_valence_edge_in_hse06_ev": 0.26, "below_conduction_edge_in_hse06_ev": 5.33}], "states_in_hse06": [{"charge": "+1", "unpaired_electrons": 0, "carriers": "on or beside the defect", "lowest_of_the_charges_tried_at_fermi_levels": "below 3.91 eV", "formation_energy_in_hse06_ev": -3.45, "formation_energy_in_r2scan_ev": -2.54, "correction_included_in_hse06_ev": 0.07, "bonds_of_the_added_H": "O at 0.98 Å", "unpaired_electrons_tried_in_either_method": [0], "starts": {"HSE06": 2, "r²SCAN": 27}, "largest_force_ev_per_angstrom": 0.044, "relaxed_positions_of_atoms_that_moved_over_0.15_angstrom": {"O1": [7.33, 3.21, 3.28], "O6": [10.76, 7.28, -0.8], "O17": [1.51, 1.11, 2.57], "O21": [0.56, -0.64, 5.84], "O24": [2.54, 9.24, 2.52], "O25": [9.16, 7.48, 5.72], "O33": [8.94, 9.88, 1.05], "O37": [7.71, 8.61, 3.74], "O38": [5.6, 8.86, 1.62], "O45": [3.24, 0.31, 4.92], "O55": [0.17, 8.31, 3.14], "O58": [7.55, 7.55, 10.79], "O59": [9.54, 0.25, 3.73], "Sc67": [1.66, 8.3, 9.35], "Sc81": [7.64, 8.54, 1.72], "Sc92": [9.01, 1.19, 1.8], "Sc100": [2.2, 9.91, 6.39], "Sc105": [0.82, 10.13, 3.51], "H106": [8.85, 10.05, 3.54]}}, {"charge": "0", "unpaired_electrons": 1, "carriers": "some trapped elsewhere in the film", "formation_energy_in_hse06_ev": 1.47, "formation_energy_in_r2scan_ev": 1.93, "bonds_of_the_added_H": "O at 0.99 Å", "atoms_with_most_spin": [{"atom": "Sc99", "spin": 0.36, "from_the_added_atom_angstrom": 4.6, "bonds": "O at 2.10, O at 2.16, O at 2.19, O at 2.19, O at 2.23, O at 2.29 Å"}, {"atom": "Sc81", "spin": 0.35, "from_the_added_atom_angstrom": 2.6, "bonds": "O at 2.02, O at 2.05, O at 2.08, O at 2.18, O at 2.25 Å"}], "unpaired_electrons_tried_in_either_method": [1], "starts": {"HSE06": 2, "r²SCAN": 26}, "largest_force_ev_per_angstrom": 0.044, "relaxed_positions_of_atoms_that_moved_over_0.15_angstrom": {"O1": [7.3, 3.26, 3.29], "O17": [1.46, 1.09, 2.53], "O24": [2.43, 9.29, 2.57], "O25": [9.11, 7.49, 5.7], "O32": [7.76, 6.5, 2.19], "O37": [7.73, 8.7, 3.73], "O38": [5.44, 8.69, 1.76], "O39": [5.18, 6.0, 1.52], "Sc80": [9.22, 7.05, 3.81], "Sc81": [7.62, 8.69, 1.69], "Sc88": [5.77, 6.91, 3.27], "Sc92": [9.01, 1.2, 1.78], "Sc105": [0.45, 10.03, 3.21], "H106": [8.64, 10.16, 3.59]}}, {"charge": "−1", "unpaired_electrons": 0, "lowest_of_the_charges_tried_at_fermi_levels": "above 3.91 eV", "formation_energy_in_hse06_ev": 4.37, "formation_energy_in_r2scan_ev": 3.5, "correction_included_in_hse06_ev": 0.09, "bonds_of_the_added_H": "Sc at 1.89, Sc at 2.05, Sc at 2.22 Å", "other_minima": [{"uncorrected_energy_over_this_in_hse06_ev": 0.09, "unpaired_electrons": 0}, {"uncorrected_energy_over_this_in_hse06_ev": 2.34, "unpaired_electrons": 0}], "unpaired_electrons_tried_in_either_method": [0], "starts": {"HSE06": 3, "r²SCAN": 22}, "largest_force_ev_per_angstrom": 0.021, "relaxed_positions_of_atoms_that_moved_over_0.15_angstrom": {"O1": [7.31, 3.15, 3.29], "O12": [7.02, 1.37, 1.07], "O16": [8.93, 2.53, 5.82], "O17": [1.59, 1.1, 2.52], "O24": [2.38, 9.22, 2.61], "O33": [9.6, 9.93, 1.08], "O38": [5.26, 8.63, 1.85], "O55": [-0.3, 8.2, 2.93], "O58": [7.6, 7.79, 11.0], "O59": [9.38, 0.22, 3.69], "Sc71": [6.98, 6.07, 0.34], "Sc80": [9.43, 6.81, 3.99], "Sc81": [8.3, 8.55, 1.99], "Sc85": [4.09, 7.5, 0.56], "Sc87": [4.25, 9.91, 3.31], "Sc88": [5.87, 7.01, 3.3], "Sc89": [9.93, 0.82, 5.47], "Sc92": [8.92, 1.07, 1.89], "Sc99": [5.69, 10.25, 0.45], "Sc105": [0.39, 10.05, 3.13], "H106": [7.22, 10.1, 1.8]}}]}